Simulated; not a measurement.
{"formula": "SbOF", "space_group": "Pnma", "property": "point defect", "of": {"defect": "interstitial H"}, "method": {"name": "DD-RSH-CAM supercell at one k-point, with the atoms held where r²SCAN+rVV10 left them after a search in PBEsol, and corrected for its size", "program": "VASP 6.6.1, with our DFT code for the band gap and the permittivities, and pydefect 0.10.1 for the correction", "known_error": "Hydrogen's levels were 0.13 eV from measured ones on average in eight semiconductors, though in wide gaps it came out deep where a shallow state is also seen."}, "notes": ["Charges from +1 to −1 were calculated, in a supercell of 48 atoms whose images lie 9.8 Å apart. There, at one mean-value k-point, away from Γ, VASP relaxed twelve defect structures with PBEsol, and then, with r²SCAN+rVV10, the best at each charge that the defect held. A relaxation stops, often at its first step in the second functional, once it is predicted to gain under 4 meV more in the first or 8 meV in the second, and that gain is counted. One that runs out of steps may have up to 50 meV left. The size correction (after Kumagai and Oba) uses a static permittivity of 7 to 44 by axis.", "VASP then ran DD-RSH-CAM on four of the defect's structures and on the perfect cell, with the atoms held. Those are the states that were stable in r²SCAN or might become so, and the hybrid hasn't tested any other charge. The valence-band top is the perfect cell's highest level, moved by r²SCAN's step from its k-point to the true top, and the gap of 5.2 eV is DD-RSH-CAM's by our DFT code. These values leave out spin–orbit coupling, which narrows the ground state's gap by 0.03 eV. DD-RSH-CAM's share of exact exchange falls from 100% at short range to 26% at long range, which is the inverse of the crystal's electronic permittivity, and is half way between at 0.4 Å.", "Only its likeliest places were calculated, so a lower one may have been missed. Only the nearest neighbours are listed, so longer bonds may be left out.", "In our tests on nine oxides of Zn, Cd or main-group metals, DD-RSH-CAM's gap was always wider than the measured one, by 0.7 eV on average. So this gap may be too wide, and levels may lie nearer one edge or both than is given.", "The remaining notes are on the crystal's structure and ground state.", "The gap in r²SCAN+rVV10 is typically 20 to 30% too narrow, by our tests."], "caution": "Some of these results are doubtful; see the notes after them.", "values": {"host_band_gap_eV": 5.23, "stable_charges": [1, -1], "transition_levels": [{"charges": "+1/-1", "above_valence_band_eV": 3.47, "below_conduction_band_eV": 1.75}]}, "structure": {"cell": {"a": 8.861, "b": 4.074, "c": 5.36}, "sites": [["Sb", "4c", 0.0718, 0.25, 0.2188], ["O", "4c", 0.4426, 0.25, 0.5891], ["F", "4c", 0.2666, 0.25, 0.0428]], "relaxed_in": "r²SCAN+rVV10", "starting_structure": "a measured one from the Crystallography Open Database"}, "ground_state": {"method": "r²SCAN+rVV10", "program": "our DFT code", "energy_above_hull_meV_per_atom": 0, "magnetic_order": "none"}, "notes_on_the_results": {"notes": ["As the Fermi level rises through the gap, the defect's charge goes from +1 to −1. (+1/−1) lies 3.47 eV above the valence-band top and 1.75 eV below the conduction-band bottom. It takes more than one electron at once (negative U), and there the charge 0 lies 0.86 eV higher.", "Counting from the valence-band top, the study from r²SCAN+rVV10's energies, in HSE06's gap of 4.2 eV, has (+1/−1) at 2.45 eV. That puts (+1/−1) 1.73 eV below HSE06's conduction-band bottom.", "At a charge of +1, it has 1 O at 0.97 Å. At a charge of −1, it has 2 Sb at 1.96 to 2.10 Å and 1 F at 2.27 Å, and one F atom has moved 1.2 Å away from it.", "At a charge of −1, DD-RSH-CAM leaves a force of 0.8 eV/Å, net of any in the perfect cell, on an atom, so that state might gain up to some tenths of an eV by relaxing."]}, "run_times": {"this_property": ["Our DFT code, r²SCAN DFPT permittivity and Born charges with their ground state (12 atoms, 48 k-points, further k-points of its own for the field's response): 11 s on 16 vCPUs (AMD EPYC).", "Our DFT code, RPA@r²SCAN dielectric matrix at one q-point with its ground state (12 atoms, 4 k-points, 807 empty bands, 150 eV screening cutoff): 17 s on 16 vCPUs (AMD EPYC).", "Our DFT code, DD-RSH-CAM single point (12 atoms, 32 k-points): 39 s on 16 vCPUs (AMD EPYC).", "Our DFT code, DD-RSH-CAM's screened stand-in single point with band energies (12 atoms, 32 k-points, bands at 3 k-points): 56 s on 16 vCPUs (AMD EPYC).", "Our DFT code, r²SCAN single point, 2 runs (12 atoms): 7 s (48 k-points) and 9 s (180 k-points) on 4 vCPUs (AMD EPYC).", "Our DFT code, r²SCAN single point with band energies, 4 runs (12 atoms): from 9 s (48 k-points, bands at 6 k-points) to 19 s (48 k-points, bands at 84 k-points) on 4 vCPUs (AMD EPYC), summing to 52 s.", "Our DFT code, HSE06 single point with band energies (12 atoms, 32 k-points, bands at 3 k-points): 36 s on 16 vCPUs (AMD EPYC).", "Our DFT code, r²SCAN DFPT Γ-point phonons, permittivity and Born charges with their ground state (12 atoms, 48 k-points, further k-points of its own for the field's response): 24 s on 16 vCPUs (AMD EPYC).", "pydefect, finite-size charge corrections, 19 runs: 2 to 4 s each on 4 vCPUs, summing to 48 s.", "Its runs, timed or not, include those on the perfect crystal, and the semilocal search for the defect's structures."]}}